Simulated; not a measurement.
{"formula": "PtOF2", "space_group": "Pca2_1", "property": "electronic permittivity and Born charges", "method": {"name": "HSE06 perturbation theory, with the ions held, on the structure from r²SCAN+rVV10", "program": "dft", "known_error": "In our tests of HSE06 on 19 crystals without moments, the electronic permittivity was typically 2% from the measured one, and at worst 35% too low."}, "notes": ["The indices and the reflectance, at normal incidence, hold well below the gap and above the vibrations, and the polarisability is by Clausius and Mossotti's relation. A single permittivity is a mean over directions, and the single index and the reflectance follow from the mean electronic permittivity. The principal indices are listed lowest first, and the birefringence is their spread.", "Tensors have x along a and y in the plane of a and b, and a Born tensor is that of the atom at its site's listed position, with a row for each direction of the field. An element's sites are numbered in the structure's order.", "The structure's stability wasn't tested in HSE06.", "The values leave out spin–orbit coupling.", "The remaining notes are on the crystal's structure and ground state.", "With spin–orbit coupling a gap in r²SCAN+rVV10 is usually too narrow, so it needn't be nearer the real one than the gap without."], "caution": "Some of these results are doubtful; see the notes after them.", "values": {"electronic_permittivity": 4.63, "refractive_index": 2.15, "principal_refractive_indices": [1.877, 2.274, 2.281], "birefringence": 0.404, "reflectance_below_the_gap": 0.134, "electronic_polarisability_Å3_per_formula_unit": 5.91, "electronic_permittivity_tensor": [[5.2, 0, 0], [0, 3.52, 0], [0, 0, 5.17]], "born_charges_e": [{"site": "Pt", "mean": 2.9, "tensor": [[3.4, -0.79, 0.84], [-0.28, 2.06, 0.43], [0.15, 0.54, 3.24]]}, {"site": "O", "mean": -0.95, "tensor": [[-1.07, -0.14, -0.25], [-0.23, -0.7, 0.25], [-0.23, 0.35, -1.09]]}, {"site": "F1", "mean": -0.68, "tensor": [[-0.55, -0.37, -0.22], [-0.2, -1.07, -0.21], [-0.21, -0.27, -0.42]]}, {"site": "F2", "mean": -1.26, "tensor": [[-1.78, -0.06, 1.48], [-0.04, -0.28, -0.05], [1.4, -0.08, -1.73]]}]}, "structure": {"cell": {"a": 4.895, "b": 7.478, "c": 4.938}, "sites": [["Pt", "4a", 0.007, 0.1625, 0], ["O", "4a", 0.1461, 0.0721, 0.3508], ["F", "4a", 0.1541, 0.3816, 0.1218], ["F", "4a", 0.1644, 0.7339, 0.1675]], "relaxed_in": "r²SCAN+rVV10", "starting_structure": "a calculated one from the Open Quantum Materials Database"}, "ground_state": {"method": "r²SCAN+rVV10", "program": "dft", "energy_above_hull_meV_per_atom": 40, "magnetic_order": "none"}, "notes_on_the_results": {"notes": ["Light that passes straight through the layers has indices of 2.274 and 2.281, which differ by 0.007.", "Where the gap without exact exchange is narrow or closed, as it is here, HSE06's electronic permittivity can be far off.", "The remaining notes are on the crystal's structure and ground state.", "In our tests on compounds of Rh, Ir, Pd, Pt or Au with oxygen or a halogen, so narrow a gap in r²SCAN+rVV10 was typically 45 to 65% narrower than HSE06's, which may itself be too wide."]}, "run_times": {"this_property": ["HSE06 single point (16 atoms, 48 k-points): 39 s on 16 vCPUs (Intel Xeon).", "HSE06 DFPT permittivity and Born charges with their ground state (16 atoms, 48 k-points, further k-points of its own for the field's response): 2.7 min on 16 vCPUs (Intel Xeon).", "Together these used 54 vCPU-minutes."]}}